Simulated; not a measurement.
{"formula": "Cr9Ru4", "space_group": "R-3m", "property": "Mössbauer parameters", "of": {"nucleus": "99Ru"}, "method": {"name": "r²SCAN", "program": "dft", "known_error": "In our tests its isomer shifts missed 11 measured ones by 0.06 mm/s on average, of a range of 1.9."}, "notes": ["The parameters are for atoms at rest. Velocities are for the γ ray of 89.4 keV. The coupling is eQVzz, for the excited level's tabulated quadrupole moment Q of +231 mb (Stone, IAEA, INDC(NDS)-0833, 2021). A site's number counts its element's sites in the structure's order.", "The hyperfine field rests on the calculated magnetic order, leaves out its orbital and dipolar parts, which can be as large, and isn't given as a value. In our tests on two oxides, with parallel spins, it was 0.9 and 2.9 times the measured one.", "The isomer shift is against Ru metal, from the density at the nucleus by a straight line that is fitted to the measured shifts of 11 sites. Four of those are complex ions, which we calculated in salts of our own choice. We haven't compared this nucleus's calculated couplings with measured ones.", "The gradients are those of the magnetic state, whose order, uneven filling of the orbitals or slight distortion can give a site a gradient or an asymmetry that the structure's symmetry forbids.", "The remaining notes are on the crystal's structure and ground state.", "r²SCAN puts the magnetic metals Cr, Fe and Co too low in energy beside many of their compounds, so one that has been made can seem unstable, most of all where that element is among its competing phases.", "r²SCAN can give a metal moments that are too large, or that the real one lacks, and can choose the wrong order.", "r²SCAN's large moments on Cr made several metals' volumes over 5% too large in our tests."], "structure": {"cell": {"a": 4.643, "c": 26.125}, "sites": [["Cr", "3a", 0, 0, 0], ["Cr", "6c", 0, 0, 0.1678], ["Cr", "18h", 0.1655, 0.8345, 0.7426], ["Ru", "6c", 0, 0, 0.3472], ["Ru", "6c", 0, 0, 0.4542]], "relaxed_in": "r²SCAN", "starting_structure": "a calculated one from the Open Quantum Materials Database"}, "values": {"sites": {"Ru1": {"isomer_shift_mm_per_s": -0.04, "quadrupole_coupling_mm_per_s": -0.1, "Vzz_1e21_V_per_m2": -1.35, "asymmetry": 0, "Vzz_axis": "along c (towards a neighbouring Ru)", "contact_hyperfine_field_T": null}, "Ru2": {"isomer_shift_mm_per_s": 0.15, "quadrupole_coupling_mm_per_s": 0.45, "Vzz_1e21_V_per_m2": 5.82, "asymmetry": 0, "Vzz_axis": "along c (towards a neighbouring Ru)", "contact_hyperfine_field_T": null}}, "mean_isomer_shift_mm_per_s": 0.05}, "ground_state": {"method": "r²SCAN", "program": "dft", "energy_above_hull_meV_per_atom": 223, "magnetic_order": "antiferromagnetic"}, "notes_on_the_results": {"notes": ["At Ru1 the calculation gives a contact hyperfine field of size 8.2 T.", "At Ru2 the calculation gives a contact hyperfine field of size 1.0 T.", "By Löwdin's projections, Ru1's d orbitals hold 7.24 electrons, and dxy + dx²−y² − (dxz + dyz)/2 − dz² is −0.06, with z along the axis of Vzz; Ru2's d orbitals hold 7.25 electrons, and dxy + dx²−y² − (dxz + dyz)/2 − dz² is +0.19, with z along the axis of Vzz. These counts move charge from anions to cations, so they compare only between sites with like neighbours, and to about 0.03 electron. A positive imbalance makes Vzz more positive, but uneven p orbitals, which aren't counted, often outweigh it."]}, "run_times": {"this_property": ["r²SCAN single point with electric field gradients, 2 runs (26 atoms, spin-polarised): 2.3 min (196 k-points) and 5.1 min (361 k-points) on 16 vCPUs (Intel Xeon).", "r²SCAN single point (26 atoms, 289 k-points, spin-polarised): 3.9 min on 16 vCPUs (Intel Xeon).", "Together these used 3.0 vCPU-hours."]}}